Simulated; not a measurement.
{"film": "RuAl", "face": "RuAl(110)", "precursor": "Ru(CO)5", "co_reactants": ["Al(CH3CH(CH2)CH3)3"], "abbreviations": {"CH3CH(CH2)CH3": "isobutyl, C4H9"}, "about": "A calculated cycle of thermal atomic layer deposition (ALD), in growth on one face of the film itself, so it says nothing of nucleation on another material. Its values are calculated, and use a measurement only where they say so. The precursor and the process may never have been tried, and volatility wasn't calculated. * marks an adsorbed species, (g) a gas and (s) a solid. Formulas show which atoms are joined, and no multiple bonds.", "caveat": "In rev-vdW-DF2's tests of this slab with Cl, CO and an adatom, a finer k-mesh than the energies' moved an energy of adsorption by up to 0.007 eV (0.4%), a wider cell (where the site was the same) by 0.01 eV (0.6%), and more held layers by 0.05 eV (2.7%), where the percentages are of those energies' mean size. The clean slab has no moment in rev-vdW-DF2, but r²SCAN+rVV10 has a magnetic state that is 1 meV an atom lower, which isn't used.", "series": ["Thermal ALD on RuAl(110) with Al(CH3CH(CH2)CH3)3, in which the metal's precursor changes", "Thermal ALD on RuAl(110) from Ru(CO)5, in which the co-reactant changes", "Thermal ALD from Ru(CO)5 and Al(CH3CH(CH2)CH3)3, in which the film or its face changes"], "conditions": "Ru(CO)5 at 10 Pa for 2 s, then Al(CH3CH(CH2)CH3)3 at 100 Pa for 10 s, each followed by 5 s in vacuum.", "method": {"slab": "The slab was cut from the crystal at rev-vdW-DF2's lattice (a = 2.993 Å), and is 6.3 Å thick, with its lowest 50% of atoms held and Al and Ru outermost. In rev-vdW-DF2 its surface energy is 42% above that of the lowest face that was tried, (100), at chemical potentials midway between those of the film's equilibria with its two neighbouring solids.", "dft": "Plane-wave PAW DFT in our DFT code. Each adsorbed fragment and each step was calculated alone on a slab about 11 to 14 Å wide. Learned potentials proposed poses and paths, and rev-vdW-DF2 gave the structures and the adsorbates' harmonic vibrations. r²SCAN+rVV10, optB88-vdW and RPBE are single points on those. optB88-vdW is close kin to rev-vdW-DF2, so their agreement shows little. RPBE has no dispersion, and can leave a molecule unbound on those structures, which acts as a false barrier to its landing, so its kinetics means little for bulky precursors. r²SCAN+rVV10 would make this slab a magnet, so for states with a moment it ran without spin, and rev-vdW-DF2's change with spin was added. ", "network": "The steps were listed by rule: the loss of each ligand, the scissions of small fragments, chosen transfers of H and of ligands, and the ways to volatile products. A step outside that list may be faster. A metal complex or silane that any of our cycles doses is taken only in the pose in which it lands, even where a step makes it on the face. Some have a form that is lower by 0.2 to about 2 eV, so such a step can be far too slow. A larger ligand breaks down only by the one or two routes that a rough search with the learned potential PET-MAD found easiest, and takes H in one order. That choice matters: for one Ru precursor, adding other cycles' carbon fragments cut the growth 7 to 600 times, and the precursor's own deposition thousands of times. The co-reactant by itself runs on all this cycle's steps, which depend on the precursor's ligands, so its own deposit, and whether growth counts as self-limited, can differ greatly between cycles on one face.", "rates": "Harmonic transition-state theory, on the adsorbates' own modes less a saddle's lowest, with those under 50 cm⁻¹ raised to that, and ideal gases with their full entropy. There's no tunnelling, and equivalent paths count once. Diffusion and a molecule's landing in its adsorbed state are assumed to have no barrier. An atom joins or leaves a solid, with no barrier, as a bare adatom. On a flat face a lone one usually lies well above the solid, so the last ligand may leave more easily at a real step or island. A metal atom can also do so with one of the face's O, as at a kink, and in a further run with one halogen. Either can give etching, which may or may not be real. Where DFT's layers of a compound film's own elements, or of Al or Zn, gather into islands, atoms also pass straight between those and the solids, which can speed etching as well as growth, though a step's values are a lone adatom's. Other atoms first have to leave theirs.", "simulation": "Our own mean-field rate equations, with 15 sites a nm² and nothing fitted to measurements, ran from the clean face for up to 100 cycles. Residues can go on building up for thousands, so even a growth that isn't marked as still changing may later fall, or stop. By-products never return, one with a metal, Si or B but no C or H leaves no faster than its vapour pressure in that functional allows (where it isn't also a reactant, and the calculated solids and 100 Pa of O2 can make it up; RPBE's is often many powers of ten above the others', and can give false etching), and the face keeps its structure. In a cycle, residues stay on top and block the face, and a solid that their chemical potentials favour is only noted. The precursor was also run by itself, on the steps that all its cycles on this face share, and once more with its metal's carbides, nitrides, oxides and phosphides free to grow and one atomic layer of the film within reach. Any carbon of its own can also become graphite, with no barrier, in a third such run, and in no other. In those three its own O, and its N except on a nitride, are crowded as its other fragments are. No other solid has a surface of its own, so the model can miss the growth of an oxide that ends a real window. The cycles ended sooner only where they repeated exactly, or were very slow to integrate. Any others are marked as still changing if their deposit varied by over 5% plus 0.005 atoms a nm² in the last 30, unless they swing. A swing's mean can depend on the time steps. The metal and each calculated compound of the film's two elements can grow, with no barrier to nucleation or to mixing, though a bare metal atom reaches a compound only through its pure solid, and one atomic layer of the earlier film can react in each cycle, or in the whole of a reactant's run by itself. Many windows rest on that depth. Bare foreign adatoms that are under 1e-20 a site name no solid, unless the face also holds islands of them, or bare carbon chains.", "crowding": "A fragment's binding weakens as in DFT's layers of it, or of one with the same two or more atoms other than H, and steeply beyond the densest, which a small cell can make too sharp for a large ligand. Any other, and NH3, is raised by the layer's spreading pressure times its van der Waals footprint, and if it's volatile by at most its binding. Any attraction in DFT's layers is left out, unless single atoms gather into islands. A gas with a calculated vapour pressure counts as volatile above 1e-4 Pa, a sharp switch that can itself start or stop the growth. Only this cycle's own layers lend their curves, so another cycle on this face may crowd the same fragment differently. A molecule that may lie on top of the layer takes almost no room, so one that evaporates slowly can pile up past a layer. A metal complex's saddle is raised as its reactants are, and any other by the mean of its two sides. There are no hydrogen bonds between unlike species, so NH3 and H2O are hindered too much. In 5678 of our rev-vdW-DF2 calculations of a fragment or a saddle in a layer of another, made after this rule was chosen, the mean rise was 0.52 eV, and 0.80 eV by this rule, whose mean error was 0.50 eV (77% of the rises' mean size). 40% of those layers were of O, CO, Cl or F, and 75% on pure metals. A full layer can jam, since a step's products need their whole size in it, which can give a false lack of growth. Growth can be very sensitive to those sizes: making one residue 7% smaller cut one cycle's a hundredfold, and giving fragments that differ only in H their own sizes, in place of one, moved some onsets by over 200 K, in several functionals alike. The model also assumes that H crowds only H, that bare metal atoms crowd only each other, that a co-reactant's own O, N, halogen, Si, B, Al or Zn species crowd only each other (but for O beside a halide or oxide precursor), and that all the rest crowd each other. In DFT's layers those groups do crowd each other. The assumption stands in for a real layer's defects and for reactions on top of it, so the groups' amounts can add up to more than a real face holds. One further run has a single group. Where a layer was calculated in two cells, and its lone fragment binds more strongly in the wider one than in the narrower, that gain is left out, as is any smaller repulsion."}, "checks_against_measurements": ["This model missed our pass mark against published processes (70% of each outcome right, and temperatures within 50 K, better than guessing their median and 75% in order). So did an earlier version, whose cases guided its changes. It ran at its own doses, on flat faces, and is fitted to no case, but wasn't built blind to any. Growth counted, self-limited or not, at any temperature that the paper tried, unless one foreign solid stayed favoured. The figures are rev-vdW-DF2's. Its new cases are too few for a pass. Of 6 processes that grew the metal, it grew it in 3, but all of those are just old cases with one more dose. In 6 that grew an oxide or a nitride, it grew no metal, but nothing else either. For 7 precursors, its temperatures of decomposition were a mean 219 K from the published ones (42% of the absolute temperature; +162 K with its sign), or 120 K (23%; +40 K) if their carbon can become graphite, against 85 K for guessing their median. Many of the published ones are only upper bounds, and one is disputed. On the old cases, which are no test of the changes, it grew the metal in 19 of the 24 that did (RPBE in 4, and rev-vdW-DF2 in 2 if every adsorbate crowds every other), and wrongly in 3 of the 11 that didn't. It was off by 78 K (16%; +58 K) in 18 lowest reported temperatures of growth, against 47 K for guessing, and by 267 K (50%; +255 K) in 8 of decomposition, or 126 K (24%; +37 K) with graphite, against 86 K. Temperatures outside 50 to 650 °C count as those ends, and without graphite 9 of the 15 precursors didn't decompose below 650 °C. Most of the processes that grew the metal burn the ligands of Ru, Rh or Ir, and none confirms the model's growth from a chloride, or of a silicide or an aluminide.", "The model also missed our pass mark on published processes for Co, Cu, Ni, Pt, W and four nitrides, with no silicide or aluminide among them. They were listed beforehand, but the model was then changed after runs on closely related cycles, and a few weren't calculated. In rev-vdW-DF2 it grew the metal in 13 of 15 that did (7 if every adsorbate crowds every other, and 4 in RPBE), though two of those were only a Cu precursor's own decomposition. The count stayed at 13 until more of nitrogen's steps were added, which made it 14, but that came after these results had been seen, so the gain is no test. It grew the metal in just 2 of 12 more that had been set aside as poorer tests. It grew a conducting nitride in 2 of 10 that did, and only from 450 °C. Of 28 that gave an oxide, another nitride or nothing, it wrongly grew the conductor in 11 (4 with that crowding), and nothing in 14. With O₂ or O₃ as the only co-reactant, all 12 processes of Co, Cu, Ni and W really gave oxides, but it gave the metal in 7. It was off by a mean 122 K (23% of the absolute temperature; +89 K with its sign) in 11 lowest reported temperatures of growth, most of all on the nitrides, against 79 K for guessing their median. In 11 temperatures of decomposition, many only bounds and none on Cu or Ni, it was off by 264 K (51%; +264 K), or 135 K (26%; +84 K) with graphite, against 66 K. Those figures count as 650 °C the 2 that didn't grow below that, and the 7 that didn't decompose (1 with graphite).", "Against the tabulated enthalpies of 26 whole reactions of 12 precursors (halides, carbonyls and RuO₄), for each molecule of precursor, the mean absolute error was 1.57 eV (47% of the mean size) in rev-vdW-DF2, 1.59 (47%) in r²SCAN+rVV10, 1.94 (57%) in optB88-vdW and 1.76 (52%) in RPBE. Every one was too far uphill in every method, so the methods' spread doesn't show this error. VASP repeated three of them in all but RPBE, and was a further 0.05 to 0.36 eV uphill (2% to 13% of the error). In rev-vdW-DF2, 93 differences between them of over 0.3 eV (5.1 on average) were 15% off, and 95% had the right sign. So rev-vdW-DF2 missed our pass mark (0.5 eV and 15%). For 3 that burn two precursors' ligands, the mean absolute error was 5.53 eV (8.9% of the mean size) in rev-vdW-DF2, 4.46 (7.1%) in r²SCAN+rVV10, 5.67 (9.1%) in optB88-vdW and 4.88 (7.8%) in RPBE. So rev-vdW-DF2 missed our pass mark (the same).", "Against 15 barriers of small molecules on Ru, Rh, Ir and NiAl, derived from measurements (three are those of functionals that match molecular beams, one of them RPBE), the mean absolute error was 0.41 eV (46% of the mean size) in rev-vdW-DF2, 0.50 (55%) in r²SCAN+rVV10, 0.35 (39%) in optB88-vdW and 0.16 (18%) in RPBE. On average rev-vdW-DF2 put the 7 from the gas 0.56 eV (77%) too low, the 5 splittings on the surface 0.29 eV (31%) too low and the 3 recombinations 0.28 eV (22%) too high. In rev-vdW-DF2, 29 differences between them of over 0.2 eV (0.87 on average) were 58% off, and 86% had the right sign. So rev-vdW-DF2 missed our pass mark (0.2 eV and 25%, with differences under 50% off and 85% right in sign). RPBE met it. Trends between faces are barely tested. No measured case had a halogen, a precursor or a large ligand, or was on Mo or a silicide.", "Against 9 binding energies of H, O and small molecules on Ru, Rh and Ir, derived from measurements, the mean absolute error was 0.33 eV (29% of the mean size) in rev-vdW-DF2, 0.49 (43%) in r²SCAN+rVV10, 0.33 (29%) in optB88-vdW and 0.29 (25%) in RPBE. In rev-vdW-DF2, all of them were too strong. RPBE's error is mostly that of NH₃ and two alkanes, which it binds too weakly or not at all. In rev-vdW-DF2, 7 differences between them of over 0.2 eV (0.61 on average) were 25% off, and 100% had the right sign. So rev-vdW-DF2 missed our pass mark (0.2 eV and 25%, with differences under 50% off and 85% right in sign). Trends between faces are barely tested. No measured case had a halogen, a precursor or a large ligand, or was on Mo or a compound."], "this_network": {"fragments": 58, "steps": {"with a saddle": 75, "with no saddle on their lowest proposed path": 2, "with an estimated top": 2, "dropped, since a fragment of theirs falls apart by itself": 1}, "layers": 13}, "how_steps_are_given": "Each functional's list is the reaction energy and the barrier (electronic, in eV), and log10 of the rate constant per second at 200, 300 and 400 °C. All are for the bare face, and count from reactants that lie apart, so crowding changes them. A rate is the constant times each reactant's coverage, and a landing's is for one site at its dose's pressure. The bonds and the prefactor are rev-vdW-DF2's, and the prefactor goes with the electronic barrier at 300 °C. The lists of fastest steps rank only scissions, chosen transfers and desorption, and not additions or most other reverse steps, which may be faster.", "cycle": {"simulation": "rev-vdW-DF2's at 100 °C", "outcome": "unlimited growth, with solid C favoured", "its last cycle's balance for each Ru atom, to two figures, without traces but with side reactions, which an endless supply of gas can make huge": "1.1 Al(CH3CH(CH2)CH3)3(g) + Ru(CO)5(g) → 0.99 RuAl(s) + 3.4 CH3C(CH2)CH3(g) + 5 CO(g) + 1.7 H2(g)", "route": "One closed route along that cycle's net flows, for one unit of RuAl. Others run beside it, so its net reaction needn't be the balance.", "net": {"reaction": "Al(CH3CH(CH2)CH3)3(g) + Ru(CO)5(g) → RuAl(s) + 3 CH3C(CH2)CH3(g) + 5 CO(g) + 3/2 H2(g)", "electronic energy, and free energy at 200, 300 and 400 °C with each gas at 1 bar, in eV": {"rev-vdW-DF2": [4.24, -1.55, -2.61, -3.66], "r²SCAN+rVV10": [4.57, -1.22, -2.28, -3.33], "optB88-vdW": [4.26, -1.53, -2.59, -3.64], "RPBE": [3.29, -2.5, -3.55, -4.61]}, "agreement": "The functionals agree on the sign at 300 °C, where they differ by up to 1.27 eV, or 46% of its mean size.", "by_other_methods": {"about": "Enthalpy at 298 K, partly from measurement. The gases and the solid's free atoms are in each method, in Gaussians, with rev-vdW-DF2's vibrations. The atoms condense by their elements' measured enthalpies of sublimation (CRC Handbook, 2000), and a compound forms from its elements in rev-vdW-DF2. It has no spin–orbit coupling, whose lowering of a heavy atom would put deposition further downhill. No rate or simulation uses it. Against the tabulated enthalpies of 12 reductions of gaseous halides and oxides by H₂, the mean absolute error was 0.46 eV (20% of the mean size) in ωB97M-V, 0.55 (23%) in ωB97M(2) and 0.35 (15%) in CCSD(T). So ωB97M-V missed our pass mark (0.5 eV and 15%). On the 26 reactions by which the slabs' methods were checked, the mean absolute error was 0.72 eV (21% of the mean size) in ωB97M-V, 0.85 (25%) in ωB97M(2) and 0.32 (9.4%) in CCSD(T). On the 3 that burn ligands, the mean absolute error was 1.68 eV (2.7% of the mean size) in ωB97M-V, 1.68 (2.7%) in ωB97M(2) and 0.32 (2.1%) in CCSD(T) (on the 1 that gave a value). No scored case had Rh or Ir.", "enthalpy_at_25_°C_eV": {"CCSD(T)": 2.47, "ωB97M-V": 2.25, "ωB97M(2)": 3.12}}}, "doses": [{"dose": "Ru(CO)5", "sum": "Ru(CO)5(g) + Al* → RuAl(s) + 5 CO(g)", "steps": [{"step": "Ru(CO)5(g) → Ru(CO)5*", "rev-vdW-DF2": [-4.25, 0.0, 3.7, 3.7, 3.6], "r²SCAN+rVV10": [-4.86, 0.0, 3.7, 3.7, 3.6], "optB88-vdW": [-4.01, 0.0, 3.7, 3.7, 3.6], "RPBE": [-2.15, 0.0, 3.7, 3.7, 3.6]}, {"step": "Ru(CO)5* → Ru(CO)4* + CO*", "note": "Its lowest proposed path had no saddle. Any further barrier is the height of a pose on that path over the lowest one.", "rev-vdW-DF2": [-1.87, 0.0, 13.0, 13.1, 13.1], "r²SCAN+rVV10": [-2.16, 0.0, 13.0, 13.1, 13.1], "optB88-vdW": [-1.79, 0.0, 13.0, 13.1, 13.1], "RPBE": [-1.7, 0.0, 13.0, 13.1, 13.1], "log10_prefactor": 13.1}, {"step": "Ru(CO)4* → Ru(CO)3* + CO*, with no saddle by assumption", "note": "Many starts of Ru(CO)4* fell apart as they relaxed on the learned potential PET-MAD, so the simulation lets it split and rejoin with no saddle, beside any path that has one. DFT didn't test that.", "reaction_energy_eV": {"rev-vdW-DF2": 0.12, "r²SCAN+rVV10": 0.25, "optB88-vdW": 0.1, "RPBE": -0.12}}, {"step": "Ru(CO)3* → Ru(CO)2* + CO*", "rev-vdW-DF2": [-0.23, 0.09, 11.9, 12.0, 12.2], "r²SCAN+rVV10": [-0.16, 0.09, 11.8, 12.0, 12.1], "optB88-vdW": [-0.3, 0.06, 12.2, 12.3, 12.4], "RPBE": [-0.45, 0.07, 12.0, 12.1, 12.2], "bonds_at_the_saddle": "Ru–C 2.35 Å", "log10_prefactor": 12.8}, {"step": "Ru(CO)2* → Ru(CO)* + CO*", "rev-vdW-DF2": [0.37, 0.37, 9.3, 10.0, 10.5], "r²SCAN+rVV10": [0.47, 0.47, 8.8, 9.6, 10.2], "optB88-vdW": [0.3, 0.3, 10.0, 10.6, 11.0], "RPBE": [0.12, 0.19, 11.2, 11.6, 11.9], "bonds_at_the_saddle": "Ru–C 3.16 Å", "log10_prefactor": 13.3}, {"step": "Ru(CO)* → Ru* + CO*", "note": "Its lowest proposed path had no saddle. Any further barrier is the height of a pose on that path over the lowest one.", "rev-vdW-DF2": [-0.49, 0.0, 13.0, 13.1, 13.1], "r²SCAN+rVV10": [-0.41, 0.0, 13.0, 13.1, 13.1], "optB88-vdW": [-0.53, 0.0, 13.0, 13.1, 13.1], "RPBE": [-0.58, 0.0, 13.0, 13.1, 13.1], "log10_prefactor": 13.1}, {"step": "CO* → CO(g)", "times": "5", "rev-vdW-DF2": [2.26, 2.26, -7.7, -3.7, -0.9], "r²SCAN+rVV10": [2.42, 2.42, -9.4, -5.1, -2.1], "optB88-vdW": [2.2, 2.2, -7.1, -3.2, -0.5], "RPBE": [1.9, 1.9, -3.9, -0.5, 1.8], "log10_prefactor": 16.2}, {"step": "Ru* → Ru(s)", "reaction_energy_eV": {"rev-vdW-DF2": -1.53, "r²SCAN+rVV10": -1.58, "optB88-vdW": -1.46, "RPBE": -1.42}}, {"step": "Ru(s) + Al* → RuAl(s)", "reaction_energy_eV": {"rev-vdW-DF2": -0.38, "r²SCAN+rVV10": -0.54, "optB88-vdW": -0.37, "RPBE": -0.63}}]}, {"dose": "Al(CH3CH(CH2)CH3)3", "sum": "Al(CH3CH(CH2)CH3)3(g) → Al* + 3 CH3C(CH2)CH3(g) + 3/2 H2(g)", "steps": [{"step": "Al(CH3CH(CH2)CH3)3(g) → Al(CH3CH(CH2)CH3)3*", "rev-vdW-DF2": [-2.67, 0.0, 4.8, 4.7, 4.7], "r²SCAN+rVV10": [-3.06, 0.0, 4.8, 4.7, 4.7], "optB88-vdW": [-2.66, 0.0, 4.8, 4.7, 4.7], "RPBE": [-0.14, 0.0, -0.3, -0.6, -0.8]}, {"step": "Al(CH3CH(CH2)CH3)3* → Al(CH3CH(CH2)CH3)2* + CH3CH(CH2)CH3*", "rev-vdW-DF2": [-0.38, 0.17, 12.3, 12.6, 12.8], "r²SCAN+rVV10": [-0.48, 0.23, 11.7, 12.1, 12.3], "optB88-vdW": [-0.22, 0.18, 12.2, 12.5, 12.7], "RPBE": [-0.51, 0.1, 13.0, 13.1, 13.1], "bonds_at_the_saddle": "Al–C 3.21 Å", "log10_prefactor": 14.0}, {"step": "Al(CH3CH(CH2)CH3)2* → Al(CH3CH(CH2)CH3)* + CH3CH(CH2)CH3*", "rev-vdW-DF2": [-0.33, 0.16, 10.6, 10.9, 11.1], "r²SCAN+rVV10": [-0.42, 0.17, 10.4, 10.7, 11.0], "optB88-vdW": [-0.2, 0.14, 10.7, 11.0, 11.2], "RPBE": [-0.42, 0.14, 10.7, 11.0, 11.2], "bonds_at_the_saddle": "Al–C 2.50 Å", "log10_prefactor": 12.3}, {"step": "Al(CH3CH(CH2)CH3)* → Al* + CH3CH(CH2)CH3*", "rev-vdW-DF2": [0.07, 0.85, 3.9, 5.4, 6.4], "r²SCAN+rVV10": [0.02, 0.93, 3.0, 4.6, 5.8], "optB88-vdW": [0.25, 0.93, 3.0, 4.6, 5.8], "RPBE": [0.7, 1.26, -0.5, 1.7, 3.3], "bonds_at_the_saddle": "Al–C 2.51 Å", "log10_prefactor": 12.8}, {"step": "CH3CH(CH2)CH3* → CH3C(CH2)CH3* + H*", "times": "3", "rev-vdW-DF2": [-0.44, 0.09, 13.0, 13.0, 13.1], "r²SCAN+rVV10": [-0.46, 0.09, 12.9, 13.0, 13.0], "optB88-vdW": [-0.42, 0.11, 12.7, 12.8, 12.9], "RPBE": [-0.34, 0.13, 12.5, 12.6, 12.7], "bonds_at_the_saddle": "C–H 1.53 Å", "log10_prefactor": 13.8}, {"step": "CH3C(CH2)CH3* → CH3C(CH2)CH3(g)", "times": "3", "rev-vdW-DF2": [1.28, 1.28, 4.2, 6.5, 8.1], "r²SCAN+rVV10": [1.46, 1.46, 2.3, 4.9, 6.8], "optB88-vdW": [1.2, 1.2, 5.0, 7.2, 8.7], "RPBE": [0.19, 0.19, 13.0, 13.1, 13.1], "log10_prefactor": 17.8}, {"step": "2 H* → H2*, with no saddle by assumption", "times": "3/2", "note": "Many starts of H2* fell apart as they relaxed on the learned potential PET-MAD, so the simulation lets it split and rejoin with no saddle, beside any path that has one. DFT didn't test that.", "reaction_energy_eV": {"rev-vdW-DF2": 0.52, "r²SCAN+rVV10": 0.66, "optB88-vdW": 0.5, "RPBE": 0.49}}, {"step": "H2* → H2(g)", "times": "3/2", "rev-vdW-DF2": [0.78, 0.78, 6.4, 7.8, 8.7], "r²SCAN+rVV10": [0.94, 0.94, 4.7, 6.4, 7.5], "optB88-vdW": [0.69, 0.69, 7.4, 8.6, 9.4], "RPBE": [0.56, 0.56, 8.7, 9.7, 10.4], "log10_prefactor": 14.7}]}]}, "competing_reactions": {"fastest_steps_of_each_reactant_and_ligand": {"Ru(CO)5*": [{"step": "Ru(CO)5* → Ru(CO)4* + CO*", "values": "as above"}, {"step": "Ru(CO)5* → Ru(CO)3* + 2 CO*, with no saddle by assumption", "note": "Many starts of Ru(CO)5* fell apart as they relaxed on the learned potential PET-MAD, so the simulation lets it split and rejoin with no saddle, beside any path that has one. DFT didn't test that.", "reaction_energy_eV": {"rev-vdW-DF2": -1.75, "r²SCAN+rVV10": -1.91, "optB88-vdW": -1.69, "RPBE": -1.82}}, {"step": "Ru(CO)5* → Ru(CO)5(g)", "rev-vdW-DF2": [4.25, 4.25, -26.0, -18.1, -12.6], "r²SCAN+rVV10": [4.86, 4.86, -32.6, -23.5, -17.2], "optB88-vdW": [4.01, 4.01, -23.4, -16.0, -10.8], "RPBE": [2.15, 2.15, -3.7, 0.3, 3.1], "log10_prefactor": 19.2}], "Al(CH3CH(CH2)CH3)3*": [{"step": "Al(CH3CH(CH2)CH3)3* → Al(CH3CH(CH2)CH3)2* + CH3CH(CH2)CH3*", "values": "as above"}, {"step": "Al(CH3CH(CH2)CH3)3* → Al(CH3CH(CH2)CH3)3(g)", "rev-vdW-DF2": [2.67, 2.67, -8.9, -3.8, -0.3], "r²SCAN+rVV10": [3.06, 3.06, -13.0, -7.2, -3.2], "optB88-vdW": [2.66, 2.66, -8.8, -3.8, -0.3], "RPBE": [0.14, 0.14, 13.0, 13.1, 13.1], "log10_prefactor": 19.6}], "CO*": [{"step": "CO* → C* + O*", "rev-vdW-DF2": [-0.01, 1.72, -5.9, -2.8, -0.6], "r²SCAN+rVV10": [-0.24, 1.76, -6.2, -3.1, -0.8], "optB88-vdW": [0.01, 1.74, -6.1, -3.0, -0.8], "RPBE": [0.45, 2.13, -10.2, -6.3, -3.6], "bonds_at_the_saddle": "C–O 1.71 Å", "log10_prefactor": 12.4}, {"step": "CO* → CO(g)", "values": "as above"}], "CH3CH(CH2)CH3*": [{"step": "CH3CH(CH2)CH3* → CH3C(CH2)CH3* + H*", "values": "as above"}]}, "the_precursor_alone": {"about": "One dose and purge of the precursor on the clean face at 400 °C, in rev-vdW-DF2's simulation.", "gases_given_off_less_taken_up_per_nm2": {"CO(g)": 650000, "Ru(CO)5(g)": -130000, "CO2(g)": 0.083}, "left_on_each_nm2": {"C*": 1.7, "O*": 1.6, "CO*": 1.4, "Al*": 0.14}, "one_of_its_routes": "Ru(CO)5(g) → Ru(s) + 5 CO(g)", "steps": [{"step": "Ru(CO)5(g) → Ru(CO)5*", "values": "as above"}, {"step": "Ru(CO)5* → Ru(CO)3* + 2 CO*, with no saddle by assumption", "values": "as above"}, {"step": "Ru(CO)3* → Ru(CO)2* + CO*", "values": "as above"}, {"step": "Ru(CO)2* → Ru(CO)* + CO*", "values": "as above"}, {"step": "Ru(CO)* → Ru* + CO*", "values": "as above"}, {"step": "CO* → CO(g)", "times": "5", "values": "as above"}, {"step": "Ru* → Ru(s)", "values": "as above"}]}, "by_thermodynamics": {"about": "Each reactant's most favourable overall reaction by itself or with the film, whatever its rate, among the calculated solids and this network's gases, by rev-vdW-DF2's free energy at 300 °C.", "Ru(CO)5": {"reaction": "10/3 RuAl(s) + Ru(CO)5(g) → 5/3 Al2O3(s) + 13/3 Ru(s) + 5 C(s)", "electronic energy, and free energy at 200, 300 and 400 °C with each gas at 1 bar, in eV": {"rev-vdW-DF2": [-15.84, -13.68, -13.25, -12.81], "r²SCAN+rVV10": [-16.92, -14.76, -14.33, -13.89], "optB88-vdW": [-16.55, -14.39, -13.96, -13.52], "RPBE": [-11.03, -8.86, -8.43, -8.0]}, "agreement": "The functionals agree on the sign at 300 °C, where they differ by up to 5.90 eV, or 47% of its mean size."}, "Al(CH3CH(CH2)CH3)3": {"reaction": "2 RuAl(s) + Al(CH3CH(CH2)CH3)3(g) → Ru2Al3(s) + 21/4 C(s) + 27/4 CH4(g)", "electronic energy, and free energy at 200, 300 and 400 °C with each gas at 1 bar, in eV": {"rev-vdW-DF2": [-3.47, -7.3, -8.0, -8.69], "r²SCAN+rVV10": [-3.66, -7.48, -8.19, -8.87], "optB88-vdW": [-3.37, -7.19, -7.9, -8.58], "RPBE": [-3.77, -7.59, -8.3, -8.98]}, "agreement": "The functionals agree on the sign at 300 °C, where they differ by up to 0.40 eV, or 5% of its mean size."}}, "decomposition_in_the_gas": {"method": "Single points in Gaussian bases in our DFT code, on PBE0-D3(BJ) structures, for the single steps that a search with the learned potential OrbMol-v2 found likeliest. Saddles have transition-state theory's rates, and bonds that break without one a ceiling, from rejoining at every collision. The rates are for 10 Pa of the vapour in 100 Pa of N2, and are forward ones alone, so less is lost where the products rejoin. Surfaces, chains and routes of several steps aren't counted, and can be far faster. Against 5 measured rates of silanes' and aluminium alkyls' eliminations at high pressure, the rates were off by a mean factor of 18.1 in ωB97M-V, 19.8 in PBE0-D3(BJ) and 86.0 in r²SCAN-D4. As free-energy barriers, in ωB97M-V, 8 differences between them of over 0.2 eV (0.68 on average) were 29% off, and 100% had the right sign. So ωB97M-V missed our pass mark (tenfold, with differences under 50% off and 85% right in sign). No transition metal's rate was checked, nor the slowing at low pressure. These rates aren't in the simulation.", "Ru(CO)5": {"fastest_at_400_°C": "Ru(CO)5 → Ru(CO)4 + CO", "log10 of a ceiling on the calculated channels' forward rate per second at 200, 300 and 400 °C": {"ωB97M-V": [3.6, 5.0, 5.8], "PBE0-D3(BJ)": [2.6, 4.4, 5.4], "r²SCAN-D4": [2.2, 4.2, 5.2], "ωB97M(2)": [2.8, 4.5, 5.4], "CCSD(T)": [3.7, 5.1, 5.8]}}, "Al(CH3CH(CH2)CH3)3": {"fastest_at_400_°C": "Al(CH3CH(CH2)CH3)3 → AlH(CH3CH(CH2)CH3)2 + CH3C(CH2)CH3", "doubts": ["Some of these results are doubtful; see the notes after them."], "log10 of the calculated channels' forward rate per second at 200, 300 and 400 °C": {"ωB97M-V": [1.4, 3.6, 5.1], "PBE0-D3(BJ)": [2.2, 4.3, 5.7], "r²SCAN-D4": [3.6, 5.4, 6.4], "ωB97M(2)": [1.1, 3.3, 4.9], "CCSD(T)": [1.1, 3.3, 4.9]}, "notes_on_the_results": {"doubts": ["This molecule is one of the check's. At 140 °C and high pressure, ωB97M-V's rate for single molecules is 280 times too fast."]}}}}, "simulated_growth": {"about": "Simulated every 25 °C. Growth is the metal's atoms a nm² in the last cycle, and counts from 0.15. It's unlimited, as in chemical vapour deposition, if it's over 30 or if a dose of the precursor by itself still deposits over a quarter as much after 200 to 1,900 s of it, on the shared steps, which lack any traps or routes that this cycle's add. That deposit may then still be changing, by tenfold or more. What one reactant deposits otherwise is named at about that share, and etching is a net loss of the metal. Such rates assume an endless supply of gas. Self-limited growth needn't be saturated, since the cycle may clear the residues that stop a reactant by itself. A window is where growth is self-limited, the metal's share of the deposit is within 9 at.% of the film's, the precursor doesn't go on depositing with its residues, and no foreign solid is named. One is named only if it's favoured at the end of every dose (in unlimited growth, of the precursor's), among the elements and the incomplete set of compounds, nearly all binary, that were calculated. The face also has to hold over one atom a nm² of each of its foreign elements, even if only in whole ligands, so a solid may be favoured within a window too. Of several, the one that gains most for each of its atoms is named, though another may be more stable. Where the cycles swing, and no solid passes that test in all of them, one that passes it in over half of them is named. All four functionals put every checked deposition from a halide, a carbonyl or RuO4 too far uphill, by about half of its enthalpy's mean size, so a lack of growth, or etching, may be false even where they agree.", "doubt": "Any metal from the precursor by itself grows at this compound face's rates, though it would soon cover the face, so such growth may be false. The precursor's carbon has no sink in the model's main runs, so any that stays shuts the face, and limits the growth by assumption. A lack of deposition by the precursor alone, or a window's upper end, is therefore no sign that it's stable. In the other limit, if its carbon can also become graphite with no barrier, which may be too easy, the precursor alone first goes on depositing at 125 °C in rev-vdW-DF2. Only bare C atoms and chains become graphite, so any other fragments can jam the face, and delay that by over 100 K.", "rev-vdW-DF2": {"outcomes": {"50 to 75 °C": "no growth of RuAl, with solid C favoured", "100 °C": "unlimited growth, with solid C favoured", "125 to 625 °C": "unlimited growth, off the film's composition, with solid C favoured", "650 °C": "unlimited growth, with solid C favoured"}, "°C": [100, 150, 200, 250, 300, 350, 400], "Ru in a cycle": [0.17, 3.2, 3.8, 59, 700, 5900, 35000], "Al in a cycle": [0.17, 7.8, 7.5, 6.2, 18, 82, 390], "Ru from the precursor alone, with no sink for its carbon": [0.12, 3.1, 54, 1200, 15000, 110000, 130000], "Ru from the precursor alone, if its residues can form solids, and its carbon graphite, with no barrier": [0.12, 3.1, 54, 1200, 15000, 120000, 130000], "atoms from Al(CH3CH(CH2)CH3)3 alone, in one dose after a long exposure of the clean face": [0, 0, 0.028, 0.023, 0.022, 0.03, 0.11], "still_changing_in_the_last_cycle": "175 °C", "C left in broken ligands by its first dose": [0, 0, 0, 0, 0.007, 0.2, 1.7], "at_75_°C_where_the_cycles_give_no_growth": {"left_on_each_nm2": {"Ru(CO)4*": 2.2, "Al(CH3CH(CH2)CH3)3*": 1.3, "Ru(CO)3*": 0.068, "H*": 0.052}, "most_limiting_step": "CO* → CO(g), in the dose and purge of Ru(CO)5. Its barrier on the bare face is 2.26 eV. Made ten times faster both ways, it raises the growth a few cycles later from 0.0072 to 0.09, the most of 8 tried that pile up no residue. Over the last 20 of 200 more cycles the mean growth is 0.09 with that haste, and 0.0072 without."}}, "r²SCAN+rVV10": {"outcomes": {"50 to 125 °C": "no growth of RuAl, with solid C favoured", "150 °C": "unlimited growth, off the film's composition, with solid C favoured", "175 °C": "unlimited growth, off the film's composition, with solid C favoured; the co-reactant by itself, from the clean face, goes on depositing its own metal", "200 °C": "unlimited growth, off the film's composition, with solid Al2O3 favoured", "225 to 250 °C": "unlimited growth, off the film's composition, with solid C favoured", "275 °C": "unlimited growth, with solid C favoured", "300 to 650 °C": "unlimited growth, off the film's composition, with solid C favoured"}, "°C": [100, 150, 200, 250, 300, 350, 400], "Ru in a cycle": [0, 0.32, 3.2, 1.8, 20, 220, 1800], "Al in a cycle": [0, 0.64, 13, 3.6, 7.6, 29, 140], "Ru from the precursor alone, with no sink for its carbon": [0, 0.28, 2.7, 35, 580, 6400, 47000], "Ru from the precursor alone, if its residues can form solids, and its carbon graphite, with no barrier": [0, 0.28, 2.7, 35, 580, 6600, 51000], "atoms from Al(CH3CH(CH2)CH3)3 alone, in one dose after a long exposure of the clean face": [0, 0, 0.15, 0.029, 0.018, 0.021, 0.029], "C left in broken ligands by its first dose": [0, 0, 0, 0, 0, 0.051, 0.74], "at_125_°C_where_the_cycles_give_no_growth": {"left_on_each_nm2": {"Al*": 7.9, "H*": 7.9, "Al(CH3CH(CH2)CH3)*": 3.1, "Ru(CO)4*": 2.3}, "most_limiting_step": "CO* → CO(g), in the dose and purge of Ru(CO)5. Its barrier on the bare face is 2.42 eV. Made ten times faster both ways, it raises the growth a few cycles later from 0.058 to 0.28, the most of 12 tried that pile up no residue. Over the last 20 of 200 more cycles the mean growth is 0.28 with that haste, and 0.058 without."}}, "optB88-vdW": {"outcomes": {"50 to 75 °C": "no growth of RuAl, with solid C favoured", "100 to 200 °C": "unlimited growth, off the film's composition, with solid C favoured", "225 to 250 °C": "unlimited growth, with solid C favoured", "275 to 600 °C": "unlimited growth, off the film's composition, with solid C favoured", "625 to 650 °C": "unlimited growth, with solid C favoured"}, "°C": [100, 150, 200, 250, 300, 350, 400], "Ru in a cycle": [1.1, 10, 58, 800, 6200, 28000, 72000], "Al in a cycle": [0.23, 24, 95, 840, 550, 550, 1500], "Ru from the precursor alone, with no sink for its carbon": [0.46, 12, 360, 6400, 62000, 140000, 130000], "Ru from the precursor alone, if its residues can form solids, and its carbon graphite, with no barrier": [0.46, 12, 360, 6400, 62000, 140000, 130000], "atoms from Al(CH3CH(CH2)CH3)3 alone, in one dose after a long exposure of the clean face": [0, 0, 0.12, 0.032, 0.026, 0.049, 0.38], "still_changing_in_the_last_cycle": "175 °C", "where_the_layer_swings_from_cycle_to_cycle_so_that_the_last_ones'_mean_is_given": "625 °C", "C left in broken ligands by its first dose": [0, 0, 0, 0, 0.0061, 0.26, 1.1], "at_75_°C_where_the_cycles_give_no_growth": {"left_on_each_nm2": {"Ru(CO)4*": 2.2, "Al(CH3CH(CH2)CH3)*": 1.2, "H*": 0.93, "Al(CH3CH(CH2)CH3)3*": 0.78}, "most_limiting_step": "CO* → CO(g), in the dose and purge of Ru(CO)5. Its barrier on the bare face is 2.20 eV. Made ten times faster both ways, it raises the growth a few cycles later from 0.1 to 0.38, the most of 10 tried that pile up no residue. Over the last 20 of 200 more cycles the mean growth is 0.38 with that haste, and 0.1 without."}}, "RPBE": {"outcomes": {"50 °C": "unlimited growth, off the film's composition", "75 to 650 °C": "unlimited growth, off the film's composition, with solid C favoured"}, "°C": [100, 150, 200, 250, 300, 350, 400], "Ru in a cycle": [24, 370, 810, 400, 1400, 6400, 34000], "Al in a cycle": [0, 0.0051, 3.1, 1.2, 0.41, 0.3, 0.29], "Ru from the precursor alone, with no sink for its carbon": [24, 370, 1800, 8000, 30000, 95000, 130000], "Ru from the precursor alone, if its residues can form solids, and its carbon graphite, with no barrier": [24, 370, 1800, 8000, 30000, 95000, 130000], "still_changing_in_the_last_cycle": "200 and 575 to 650 °C", "C left in broken ligands by its first dose": [0, 0, 0, 0, 0, 0, 0]}, "rev-vdW-DF2, if every adsorbate crowds every other": {"50 to 75 °C": "no growth of RuAl, with solid C favoured", "100 to 150 °C": "unlimited growth, off the film's composition, with solid C favoured", "175 to 200 °C": "unlimited growth, with solid C favoured", "225 to 650 °C": "unlimited growth, off the film's composition, with solid C favoured"}}, "one_simulated_cycle": {"about": "Cycle 100 of rev-vdW-DF2's simulation at 100 °C, on each nm². Only the largest amounts are given.", "doses": [{"dose": "Ru(CO)5", "gases_given_off_less_taken_up": {"CO(g)": 0.84, "Ru(CO)5(g)": -0.17, "H2(g)": 0.093}, "left_after_its_purge": {"H*": 6.1, "Al(CH3CH(CH2)CH3)*": 3.1, "Al*": 2.7, "Ru(CO)4*": 2.2, "CO*": 0.24}, "change_in_solids": {"RuAl(s)": 0.12}}, {"dose": "Al(CH3CH(CH2)CH3)3", "gases_given_off_less_taken_up": {"CH3C(CH2)CH3(g)": 0.59, "H2(g)": 0.21, "Al(CH3CH(CH2)CH3)3(g)": -0.2, "CO(g)": 0.029}, "left_after_its_purge": {"H*": 6.3, "Al(CH3CH(CH2)CH3)*": 3.1, "Al*": 2.8, "Ru(CO)4*": 2.2, "CO*": 0.43}, "change_in_solids": {"RuAl(s)": 0.054}}], "atoms_still_piling_up_in_each_cycle": {"Al": 0.023}}, "simulated_window_up_to_400_°C": {"rev-vdW-DF2": "none", "r²SCAN+rVV10": "none", "optB88-vdW": "none", "RPBE": "none", "agreement": "No functional has one.", "rev-vdW-DF2, if every adsorbate crowds every other": "none"}}